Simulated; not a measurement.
{"formula": "MoO3", "space_group": "Pna2_1", "property": "band gap", "method": {"name": "HSE06, without phonons or spin–orbit coupling, but for the values that name the coupling", "program": "dft", "known_error": "In our tests on 25 oxides of early transition metals to which it gave 2 to 4 eV, HSE06 missed the measured gap, mostly an edge of absorption, by 0.4 eV on average, and was usually too wide."}, "notes": ["HSE06's band edges were sought on its k-mesh, at points where the ground state's bands lie at or near their edges, and where its own levels pointed to a narrower gap. So a place that symmetry doesn't fix is usually taken from those bands, and is only rough.", "Coordinates of k are in the reciprocal axes of the conventional cell."], "values": {"band_gap_eV": 3.08, "gap_type": "indirect", "valence_top_at": "Γ", "conduction_bottom_at": "near k = (0.5, 0.5, 0.12)", "least_direct_gap_eV": 3.13, "least_direct_gap_at": "near k = (0.5, 0.5, 0.12)", "band_gap_with_spin_orbit_eV": 3.07}, "measured": ["Measured on MoO3 (Pnma): band gap 2.9 eV (direct).", "Measured on MoO3 (α, orthorhombic): band gap 3.0 eV (bulk, approximate value).", "Measured on MoO3 (Pnma): band gap 2.9 eV (crystalline).", "Measured on MoO3 (orthorhombic alpha-MoO3, Pnma): smallest direct gap 3.2 eV (nanostructure, diffuse reflectance spectroscopy)."], "structure": {"cell": {"a": 5.587, "b": 5.423, "c": 7.163}, "sites": [["Mo", "4a", 0.0834, 0.006, 0], ["O", "4a", 0.0083, 0.9309, 0.2479], ["O", "4a", 0.1987, 0.2867, 0.4594], ["O", "4a", 0.2488, 0.271, 0.0362]], "relaxed_in": "r²SCAN", "starting_structure": "a calculated one from the Materials Project"}, "ground_state": {"method": "r²SCAN", "program": "dft", "energy_above_hull_meV_per_atom": 0, "band_gap_eV": 2.19, "magnetic_order": "none"}, "notes_on_the_results": {"notes": ["The gap with spin–orbit coupling is HSE06's, less the 0.01 eV that the coupling takes from the gap in r²SCAN on this structure.", "The remaining notes are on the crystal's structure and ground state.", "The crystal's relaxation began in space group Pc with 16 atoms in the primitive cell, and ended within 0.03 Å of the higher symmetry of space group Pna2_1."]}, "run_times": {"this_property": ["HSE06 single point with band energies (16 atoms, 54 k-points, bands at 7 k-points): 42 s on 16 vCPUs (AMD EPYC).", "r²SCAN+SOC single point with band energies (16 atoms, 48 k-points, with a search for the band edges over many further k-points): 33 s on 16 vCPUs (AMD EPYC).", "Together these used 20 vCPU-minutes.", "Of these, the runs added for a study of the band edges with spin–orbit coupling (methods run: r²SCAN+SOC) used 8.8 vCPU-minutes.", "A calculation may also rest on runs that weren't added for it."]}}